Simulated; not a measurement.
{"formula": "LaYCo17", "space_group": "R3m", "property": "plasma frequency and Fermi velocity", "method": {"name": "r²SCAN", "program": "The DFT code and BoltzTraP2 26.3.1", "known_error": "In our tests on 28 metals, its plasma frequencies missed the measured ones by 13% in the median and were mostly too high, most of all in the magnets Fe and FeSn, at 1.7 and 2.6 times the measured."}, "notes": ["BoltzTraP2 interpolated the bands from 2128 irreducible k-points. The sums over the Fermi surface are at 300 K, without spin–orbit coupling. The plasma frequency is Drude's, unscreened. All electrons are taken to have one mean free path λ, which isn't calculated. Correlations that make electrons heavier are left out.", "These are the figures of the magnetic order that is given, and can change much with that order.", "The remaining notes are on the crystal's structure and ground state.", "r²SCAN puts the magnetic metals Cr, Fe and Co too low in energy beside many of their compounds, so one that has been made can seem unstable, most of all where that element is among its competing phases.", "r²SCAN can give a metal moments that are too large, or that the real one lacks, and can choose the wrong order."], "values": {"plasma_frequency_eV": 3.22, "rms_fermi_velocity_1e5_m_per_s": 2.35, "resistivity_times_mean_free_path_1e-16_ohm_m2": 18.5, "lowest_plasma_frequency_eV": 3.12, "highest_plasma_frequency_eV": 3.41, "resistivity_times_mean_free_path_along_best_axis_1e-16_ohm_m2": 17.4, "resistivity_times_mean_free_path_along_worst_axis_1e-16_ohm_m2": 19.1, "spin_polarisation_of_current_percent": 83}, "structure": {"cell": {"a": 8.332, "c": 12.175}, "sites": [["La", "3a", 0, 0, -0.0001], ["Y", "3a", 0, 0, 0.3125], ["Co", "3a", 0, 0, 0.5592], ["Co", "3a", 0, 0, 0.7476], ["Co", "9b", 0.1644, 0.8356, 0.8328], ["Co", "9b", 0.1657, 0.8343, 0.486], ["Co", "9b", 0.1693, 0.8307, 0.1473], ["Co", "18c", 0.0478, 0.3805, 0.3209]], "relaxed_in": "r²SCAN", "starting_structure": "a guess, made by putting other elements into another crystal's structure, and relaxing or resizing it with learned potentials"}, "ground_state": {"method": "r²SCAN", "program": "dft", "energy_above_hull_meV_per_atom": 20, "magnetic_order": "ferromagnetic"}, "notes_on_the_results": {"notes": ["The plasma frequency is 3.12 eV in the ab plane and 3.41 along c, with a root mean square of 3.22.", "The resistivity times λ is 19.1 × 10⁻¹⁶ Ω m² in the ab plane and 17.4 along c, with a harmonic mean of 18.5.", "The mean plasma frequency is 3.08 eV for the majority spin and 0.93 eV for the minority spin, which add in squares. In these sums the two spins have 0.14 and 0.78 states per eV and atom, with root-mean-square velocities of 5.70 and 0.74 × 10⁵ m/s. With one relaxation time, the current's spin polarisation is 83%, in favour of the majority spin."]}, "run_times": {"this_property": ["r²SCAN single point with band energies, 25 runs (19 atoms, 400 k-points, spin-polarised): from 57 s (bands at 50 k-points) to 5.3 min (bands at 160 k-points) on 16 vCPUs, summing to 54 min.", "BoltzTraP2, band interpolation and Boltzmann transport, 5 runs (19 atoms, 24 bands): from 10 s (50 irreducible k-points) to 56 s (2,128 irreducible k-points) on 4 vCPUs (AMD EPYC), summing to 1.9 min.", "Together these used 15 vCPU-hours."]}}